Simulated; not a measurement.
{"formula": "HgC2NH2I2", "space_group": "P-1", "property": "Bader charges", "method": {"name": "r²SCAN+rVV10, with Bader's analysis of the density", "program": "our DFT code", "known_error": "In our tests on over 100 crystals, our DFT code's and VASP's mean charges of an element differed by 0.01 e in the median, and by about 0.3 e at most, in perchlorates, where our DFT code's match a calculation with all the electrons."}, "notes": ["A Bader charge is not an oxidation state: in a salt it's usually smaller, and in an alloy it also counts how the atoms share the space.", "Our own script averages the atoms' charges, and gives any maximum of the density on a bond between two like atoms of a non-metal or metalloid to those atoms.", "The values leave out spin–orbit coupling.", "The remaining notes are on the crystal's structure and ground state.", "In a crystal of molecules, the gap in r²SCAN+rVV10 was typically 35 to 45% narrower than by G₀W₀ in our tests.", "With spin–orbit coupling a gap in r²SCAN+rVV10 is usually too narrow, so it needn't be nearer the real one than the gap without."], "values": {"mean_charges_e": {"Hg": 0.53, "C": 0.57, "N": -1.3, "H": 0.1, "I": -0.29}, "mean_basin_volumes_Å3": {"Hg": 25.7, "C": 9.9, "N": 14.1, "H": 6.5, "I": 48.9}}, "structure": {"cell": {"a": 6.975, "b": 6.984, "c": 8.396, "alpha": 95.87, "beta": 110.03, "gamma": 112.63}, "sites": [["Hg", "2i", 0.1018, 0.2795, 0.3937], ["C", "2i", 0.3254, 0.8356, 0.006], ["C", "2i", 0.4619, 0.0635, 0.8521], ["N", "2i", 0.289, 0.9, 0.8595], ["H", "2i", 0.1832, 0.702, 0.0107], ["H", "2i", 0.4316, 0.1145, 0.7319], ["I", "2i", 0.0528, 0.7614, 0.3551], ["I", "2i", 0.3479, 0.3647, 0.2072]], "relaxed_in": "r²SCAN+rVV10", "starting_structure": "a measured one from the Crystallography Open Database"}, "ground_state": {"method": "r²SCAN+rVV10", "program": "our DFT code", "energy_above_hull_meV_per_atom": 188, "magnetic_order": "none"}, "run_times": {"this_property": ["Our DFT code, r²SCAN+rVV10 single point with Bader charges (16 atoms, 144 k-points): 18 s on 16 vCPUs (AMD EPYC)."]}}